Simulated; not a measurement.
{"material": "amorphous SiO₂/largely crystalline HfO₂ with an oxide layer of 50% Al and 50% Ta, at 10.9×10¹⁴ cations/cm²", "family": "thinner and thicker dipole layers between amorphous silica and largely crystalline hafnia", "design": {"dopant": "Ta", "codopant": "Al", "share": 50, "cations": 12}, "added_cations_1e14_per_cm2": {"Al": 5.44, "Ta": 5.44}, "method": "Learned potentials made this structure. NEP89 quenched the two films, and PET-MAD relaxed them, and then, with every mass set to 25 u, melted the middle of the stack at 5000 K, held it at 3200 K for 4.5 ps, cooled it to 1400 K in 9 ps and then to 100 K, and relaxed it. r²SCAN at 500 eV (PAW, Γ point, dipole correction) then relaxed it for up to 12 steps, towards 0.12 eV/Å. Atoms tagged 0 stayed where the potentials put them, and those tagged 2 moved as one body. The undoped stacks' and crystalline oxides' values were calculated beforehand in the DFT code, with the same PAW files. A threshold shift is the vacuum step of a blank, which is the same stack with a layer of HfO₂, less this stack's. The blank's layer has as many cations as this one. What HSE06 adds to the blank is taken from a blank with eight. No cell was tested for whether bonds still join the silica to the hafnia.", "check_against_measurements": "At this dose the method failed its check. With La, Al and Y, mean shifts from the blank were 0.37 V off, where predicting no shift gives 0.29, though the three came out in the measured order. From the stack with no layer, which wasn't the check's zero, they were 0.20 V off. The measured values were interpolated or scaled from other doses, and the other elements and quantities are unchecked at this one. Measured with Al alone, in other stacks: +40 mV for each 10¹⁴/cm² (Suarez-Segovia et al., IEEE Electron Device Letters), and +0.12 V for 0.56 nm of its oxide (Zheng et al., IEEE Transactions on Electron Devices, 2022). Measured with Ta alone, in other stacks: about +0.1 V from a cap of unknown dose (Sato et al., VLSI Symposium 2008).", "limits": "There is no silicon channel, gate metal or fixed charge, and the layer was put at the interface by hand. The potentials have no explicit long-range electrostatics. PET-MAD's energies favour large dipoles more than r²SCAN's do, so it probably exaggerates differences between layers. The slab's free faces can set its gap. The melt's height is fixed by an assumed volume for each oxide, which the added thickness mostly repeats.", "note": "This is one small glass. Its step scatters from glass to glass by 0.6 to 1.2 V, depending on the layer, so only the mean of many is a prediction. A state's shares are as the DFT code divides it among the atoms, and another division would give other shares.", "zero_of_the_shifts": "The blank only adds HfO₂ to HfO₂, which should shift nothing, yet its vacuum step lies 0.41 ± 0.05 V from that of the stack with no layer, for an unknown cause. So the zero of these shifts is unsure by about that much, and those from the blank were mostly more negative than the measured ones.", "threshold_shift_of_all_cells_V": {"mean": 0.024, "standard_error": 0.073, "cells": 128, "mean_from_the_stack_with_no_layer": 0.434}, "r2SCAN": {"vacuum_step_hafnia_less_silica_eV": -1.123, "slab_gap_eV": 3.403, "highest_filled_state_shares": {"O": 0.95, "Si": 0.0, "Hf": 0.0, "Ta": 0.01, "Al": 0.04}, "lowest_empty_state_shares": {"O": 0.35, "Si": 0.01, "Hf": 0.12, "Ta": 0.51, "Al": 0.01}, "threshold_shift_V": -0.276, "largest_force_left_eV_per_angstrom": 0.451, "dopants": {"Al": {"effective_coordination_number": 4.3, "oxygen_bond_angstrom": 1.803, "share_of_its_oxygens_on_Si": 0.0, "share_of_its_oxygens_on_Hf": 0.56}, "Ta": {"effective_coordination_number": 5.08, "oxygen_bond_angstrom": 1.953, "share_of_its_oxygens_on_Si": 0.07, "share_of_its_oxygens_on_Hf": 0.61}}, "Si_O_Si_bridges": 48, "oxygens_on_one_Si": 1, "O_O_bonds": 0}, "structure_from_the_learned_potentials": {"cell_angstrom": [10.5, 10.5, 31.0], "elements": "O Si O O O Si Si Si Si O O Si O O Si O O Si O O O Si O O O O O Si Si Si O O O O O Si O Si O Si O O O Si Si O O O Si Si O O Si O Si O O O O O O Si O O Si O O O O O O Si Hf O O Hf O Hf O Hf O O Hf O Hf O O O O O Hf Hf Hf O O Hf O O O Hf O Hf O Hf O O O O Hf Hf Hf Hf O Hf O O O Hf O O O O O Hf O Hf O O O O Hf O O O O Hf O O O O O Hf O O O O O O O Ta Ta Al O Al O Al Ta Al O O O Ta Ta O O O O O Al Al O Ta O O O O O O O O", "tags": "000101101000011110101101111000110100010111000001100111101000011001010111222211211122221111112221221122221111221112222112212122111112211121222211111111111111111111111111111111111111", "positions_angstrom": [[9.705, 2.914, 5.544], [5.353, 4.503, 6.955], [2.316, 9.972, 6.069], [6.141, 3.739, 10.862], [0.91, 6.389, 7.885], [9.188, 6.269, 12.226], [5.243, 0.002, 11.932], [0.956, 6.766, 6.285], [1.597, 7.058, 11.91], [6.154, 0.969, 8.15], [7.594, 1.298, 5.982], [10.492, 2.656, 8.694], [0.578, 3.699, 7.599], [7.629, 8.642, 10.553], [4.937, 2.688, 11.132], [1.497, 7.232, 10.293], [2.19, 10.101, 10.473], [9.18, 1.547, 6.321], [5.297, 10.091, 10.356], [6.654, 5.392, 6.576], [1.09, 3.641, 11.954], [2.288, 9.92, 12.1], [1.204, 1.643, 9.072], [0.986, 0.2, 12.714], [8.036, 7.404, 12.9], [5.618, 1.577, 12.102], [9.145, 4.632, 12.328], [7.882, 5.614, 7.581], [3.874, 9.891, 6.605], [2.011, 6.292, 9.07], [0.138, 6.852, 12.579], [6.368, 6.305, 10.191], [5.508, 2.968, 6.438], [2.544, 5.785, 12.223], [10.183, 0.298, 5.971], [0.75, 9.684, 6.534], [4.953, 0.424, 5.903], [7.714, 7.185, 9.856], [9.308, 1.839, 7.919], [2.401, 4.403, 11.385], [10.152, 0.075, 10.431], [3.672, 3.483, 11.729], [0.666, 5.363, 5.462], [6.073, 1.426, 6.585], [3.725, 6.947, 6.768], [9.153, 5.271, 6.736], [5.13, 4.514, 8.576], [2.246, 4.828, 9.801], [10.012, 3.421, 11.637], [10.303, 4.247, 6.278], [4.221, 5.457, 6.31], [9.889, 3.36, 10.021], [0.993, 0.086, 9.494], [8.906, 9.917, 12.586], [6.31, 4.765, 9.654], [3.804, 10.355, 8.169], [9.568, 1.98, 12.247], [2.442, 7.147, 5.832], [4.506, 8.368, 6.531], [0.769, 9.697, 8.168], [0.193, 8.203, 6.068], [7.727, 8.905, 12.157], [6.318, 9.528, 12.662], [7.91, 7.113, 8.232], [4.909, 0.551, 9.119], [2.235, 8.374, 12.524], [7.689, 4.542, 8.802], [4.394, 1.936, 9.8], [3.37, 6.848, 8.364], [3.754, 10.415, 12.53], [8.963, 6.496, 10.626], [10.027, 0.439, 12.01], [0.906, 6.516, 25.099], [0.898, 2.513, 23.531], [0.906, 5.039, 23.715], [4.404, 1.262, 25.112], [1.811, 6.016, 20.641], [2.681, 10.063, 20.029], [2.655, 5.365, 25.531], [4.203, 1.404, 17.572], [6.161, 1.127, 21.521], [9.632, 1.13, 21.459], [6.153, 3.925, 24.005], [6.156, 0.113, 25.538], [0.902, 1.258, 25.111], [7.902, 10.292, 23.717], [7.933, 0.827, 16.824], [4.392, 3.616, 19.891], [0.185, 6.312, 17.813], [1.165, 3.528, 19.696], [9.781, 5.13, 16.43], [4.398, 2.267, 21.394], [7.904, 6.514, 25.102], [4.4, 7.762, 23.524], [0.904, 10.294, 23.71], [0.809, 2.44, 21.413], [2.652, 2.555, 25.486], [7.899, 2.515, 23.526], [9.342, 9.093, 18.294], [9.664, 10.076, 20.158], [6.156, 7.805, 25.479], [7.903, 1.263, 25.11], [4.405, 10.29, 23.722], [2.654, 3.923, 24.01], [9.64, 3.56, 21.879], [4.416, 8.927, 19.916], [2.653, 3.624, 21.831], [5.591, 5.279, 18.059], [6.154, 9.176, 24.007], [9.653, 9.179, 23.996], [6.186, 10.116, 20.097], [6.103, 5.036, 20.124], [4.531, 0.927, 19.544], [4.404, 6.509, 25.106], [2.648, 7.808, 25.476], [9.646, 2.559, 25.488], [7.9, 7.764, 23.517], [0.781, 7.496, 21.445], [6.626, 9.093, 18.081], [9.655, 5.37, 25.529], [4.403, 5.038, 23.716], [8.152, 6.824, 17.045], [9.654, 7.81, 25.466], [4.519, 7.61, 21.454], [4.4, 2.511, 23.526], [2.652, 9.176, 24.002], [1.188, 6.018, 15.487], [3.795, 7.449, 16.479], [9.644, 6.412, 21.422], [6.076, 8.939, 21.856], [7.952, 7.354, 21.491], [9.655, 0.115, 25.527], [6.154, 5.363, 25.53], [2.7, 8.666, 21.836], [6.136, 8.598, 15.319], [7.904, 2.366, 21.316], [2.649, 0.113, 25.53], [6.209, 6.335, 21.763], [7.903, 5.042, 23.714], [0.906, 7.764, 23.513], [6.151, 2.556, 25.481], [9.652, 3.927, 24.01], [6.165, 3.673, 21.848], [2.681, 1.055, 21.406], [7.465, 6.546, 19.593], [9.638, 2.544, 18.479], [0.902, 8.756, 16.501], [0.356, 0.659, 16.77], [2.796, 5.669, 17.964], [4.699, 5.706, 16.561], [2.767, 4.723, 19.681], [6.881, 9.911, 16.506], [9.71, 8.955, 21.892], [4.44, 9.02, 15.712], [5.861, 2.498, 17.512], [1.992, 10.392, 16.237], [7.664, 7.243, 15.31], [2.441, 3.326, 16.161], [5.159, 0.026, 16.45], [8.305, 3.849, 16.792], [2.726, 1.602, 15.945], [7.694, 2.415, 17.881], [1.652, 7.005, 16.886], [7.425, 3.481, 19.628], [3.745, 4.352, 15.691], [0.947, 8.91, 19.968], [2.957, 9.541, 15.087], [0.708, 3.564, 16.482], [9.823, 9.662, 16.741], [7.913, 7.943, 18.532], [7.922, 8.921, 20.207], [0.82, 2.127, 18.072], [2.725, 10.409, 17.938], [0.875, 0.924, 19.601], [4.245, 6.021, 20.258], [6.113, 6.046, 15.363], [7.834, 0.94, 19.572], [2.75, 2.969, 17.96], [8.505, 9.05, 15.683], [8.995, 5.985, 14.766]]}, "structure_after_r2SCAN": {"cell_angstrom": [10.5, 10.5, 31.0], "elements": "O Si O O O Si Si Si Si O O Si O O Si O O Si O O O Si O O O O O Si Si Si O O O O O Si O Si O Si O O O Si Si O O O Si Si O O Si O Si O O O O O O Si O O Si O O O O O O Si Hf O O Hf O Hf O Hf O O Hf O Hf O O O O O Hf Hf Hf O O Hf O O O Hf O Hf O Hf O O O O Hf Hf Hf Hf O Hf O O O Hf O O O O O Hf O Hf O O O O Hf O O O O Hf O O O O O Hf O O O O O O O Ta Ta Al O Al O Al Ta Al O O O Ta Ta O O O O O Al Al O Ta O O O O O O O O", "tags": "000101101000011110101101111000110100010111000001100111101000011001010111222211211122221111112221221122221111221112222112212122111112211121222211111111111111111111111111111111111111", "positions_angstrom": [[9.705, 2.914, 5.544], [5.353, 4.503, 6.955], [2.316, 9.972, 6.069], [6.191, 3.73, 10.843], [0.91, 6.389, 7.885], [9.138, 6.156, 12.473], [5.238, 0.037, 11.91], [0.956, 6.766, 6.285], [1.509, 7.038, 11.898], [6.154, 0.969, 8.15], [7.594, 1.298, 5.982], [10.492, 2.656, 8.694], [0.578, 3.699, 7.599], [7.65, 8.633, 10.52], [4.969, 2.712, 11.118], [1.429, 7.199, 10.279], [2.201, 10.094, 10.466], [9.18, 1.547, 6.321], [5.306, 10.094, 10.346], [6.654, 5.392, 6.576], [1.182, 3.441, 11.836], [2.307, 9.872, 12.093], [1.204, 1.643, 9.072], [0.988, 0.108, 12.721], [7.866, 7.459, 12.898], [5.62, 1.601, 12.098], [9.307, 4.511, 12.355], [7.882, 5.614, 7.581], [3.874, 9.891, 6.605], [2.011, 6.292, 9.07], [0.055, 6.954, 12.588], [6.312, 6.321, 10.147], [5.508, 2.968, 6.438], [2.394, 5.726, 12.237], [10.183, 0.298, 5.971], [0.75, 9.684, 6.534], [4.953, 0.424, 5.903], [7.722, 7.136, 9.894], [9.308, 1.839, 7.919], [2.408, 4.371, 11.349], [10.164, 0.036, 10.417], [3.749, 3.566, 11.709], [0.666, 5.363, 5.462], [6.073, 1.426, 6.585], [3.725, 6.947, 6.768], [9.153, 5.271, 6.736], [5.13, 4.514, 8.576], [2.27, 4.827, 9.776], [10.078, 3.323, 11.609], [10.303, 4.247, 6.278], [4.221, 5.457, 6.31], [9.869, 3.339, 10.004], [1.006, 0.082, 9.492], [8.92, 9.87, 12.569], [6.311, 4.773, 9.646], [3.804, 10.355, 8.169], [9.602, 1.904, 12.236], [2.442, 7.147, 5.832], [4.506, 8.368, 6.531], [0.769, 9.697, 8.168], [0.193, 8.203, 6.068], [7.702, 8.93, 12.11], [6.329, 9.595, 12.629], [7.91, 7.113, 8.232], [4.909, 0.551, 9.119], [2.295, 8.311, 12.449], [7.689, 4.542, 8.802], [4.398, 1.936, 9.807], [3.37, 6.848, 8.364], [3.756, 10.434, 12.5], [8.811, 6.376, 10.821], [10.048, 0.372, 11.998], [0.811, 6.221, 24.77], [0.802, 2.219, 23.202], [0.811, 4.744, 23.386], [4.309, 0.967, 24.782], [1.665, 5.77, 20.253], [2.572, 9.817, 19.746], [2.56, 5.071, 25.202], [4.063, 1.277, 17.37], [6.067, 0.844, 21.228], [9.499, 0.856, 21.099], [6.058, 3.63, 23.676], [6.061, -0.181, 25.208], [0.807, 0.964, 24.782], [7.807, 9.998, 23.388], [7.752, 0.679, 16.495], [4.347, 3.342, 19.576], [-0.016, 6.124, 17.538], [0.981, 3.272, 19.393], [9.613, 4.999, 16.077], [4.336, 1.991, 21.078], [7.809, 6.22, 24.772], [4.305, 7.468, 23.194], [0.809, 9.999, 23.38], [0.676, 2.148, 21.077], [2.558, 2.261, 25.156], [7.804, 2.22, 23.196], [9.22, 8.859, 17.953], [9.587, 9.805, 19.814], [6.061, 7.51, 25.15], [7.808, 0.969, 24.78], [4.31, 9.995, 23.393], [2.559, 3.629, 23.68], [9.532, 3.272, 21.555], [4.31, 8.67, 19.594], [2.56, 3.402, 21.429], [5.448, 5.128, 17.755], [6.058, 8.882, 23.678], [9.558, 8.885, 23.666], [6.088, 9.853, 19.778], [6.0, 4.792, 19.804], [4.414, 0.679, 19.277], [4.309, 6.215, 24.777], [2.552, 7.513, 25.147], [9.551, 2.265, 25.158], [7.804, 7.47, 23.187], [0.671, 7.223, 21.115], [6.512, 8.86, 17.761], [9.56, 5.075, 25.2], [4.308, 4.744, 23.387], [8.048, 6.63, 16.635], [9.559, 7.516, 25.137], [4.417, 7.346, 21.128], [4.305, 2.216, 23.197], [2.557, 8.881, 23.672], [0.993, 5.85, 15.219], [3.598, 7.333, 16.221], [9.535, 6.145, 21.121], [5.988, 8.656, 21.524], [7.859, 7.107, 21.151], [9.56, -0.179, 25.198], [6.059, 5.069, 25.2], [2.595, 8.392, 21.506], [5.919, 8.493, 15.056], [7.795, 2.108, 20.983], [2.554, -0.182, 25.201], [6.121, 6.071, 21.424], [7.808, 4.748, 23.385], [0.811, 7.47, 23.184], [6.056, 2.261, 25.151], [9.557, 3.632, 23.681], [6.064, 3.399, 21.527], [2.59, 0.799, 21.129], [7.375, 6.315, 19.238], [9.497, 2.218, 18.163], [0.766, 8.567, 16.189], [0.171, 0.443, 16.479], [2.664, 5.49, 17.651], [4.49, 5.576, 16.31], [2.656, 4.401, 19.436], [6.717, 9.767, 16.233], [9.621, 8.69, 21.549], [4.24, 8.91, 15.509], [5.716, 2.349, 17.246], [1.815, 10.228, 16.012], [7.396, 7.162, 14.952], [2.293, 3.268, 16.001], [4.997, -0.115, 16.261], [8.206, 3.668, 16.479], [2.435, 1.51, 15.875], [7.566, 2.237, 17.563], [1.466, 6.812, 16.654], [7.35, 3.279, 19.322], [3.61, 4.194, 15.407], [0.851, 8.642, 19.619], [2.821, 9.512, 14.833], [0.553, 3.44, 16.303], [9.676, 9.452, 16.407], [7.807, 7.709, 18.184], [7.829, 8.687, 19.875], [0.704, 1.925, 17.76], [2.592, 10.208, 17.674], [0.794, 0.691, 19.315], [4.112, 5.727, 19.989], [5.897, 5.959, 15.073], [7.654, 0.73, 19.225], [2.663, 2.9, 17.776], [8.297, 8.912, 15.405], [8.813, 5.886, 14.304]]}, "run_times": ["melt and quench of 2 cells with the learned potential PET-MAD, 64 runs (180 atoms): 3,320 to 6,117 s each on 4 vCPUs (AMD EPYC, Intel Xeon).", "r²SCAN relaxation, 128 runs (180 atoms): 128 to 906 s each on 16 vCPUs (AMD EPYC, Intel Xeon).", "HSE06 single point, 4 runs (180 atoms): 454 to 671 s each on 16 vCPUs (AMD EPYC)."]}